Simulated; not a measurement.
{"series": "A molecule parts over two of the surface's atoms (the etchant: HF; the surface: GaN(0001), with NH₂ on three in four of the top Ga atoms and NH₃ on the rest; the atoms to which its halves are drawn: Ga and NH₂)", "what_changes": "the proton's relay", "about": "These values are gathered from the members' own records, and the series may have further members that aren't given here. A pair of members is compared in the methods that have both. The methods disagree on it if two put it in opposite orders, each by more than any stated margin, and it's otherwise too close to tell if one is within that margin. Signs are counted likewise. A percentage is null where the mean size is within the margin. Agreement between methods doesn't show that they're right.", "quantities": [{"quantity": "the barrier from the lowest earlier minimum on the surface to the saddle, in eV", "methods_and_checks": ["Plane-wave PAW DFT on slabs in the DFT code, with no zero-point terms. A learned potential proposed the structures, r²SCAN+rVV10 converged them, and any other method is a single point on those. This sort of step hasn't been checked against measurements. Where 17 saddles from the same search were set against experiments, mostly for small molecules on silicon and metals, r²SCAN+rVV10's energy from the gas was off by 0.38 eV on average (70% of their mean size), and too low in 16. RPBE has no dispersion term, so can put a state that dispersion binds, as it does a large adsorbed molecule, far too high. The methods' agreement is therefore also counted without it."], "members": [{"member": "HF", "note": "Its own record lists a doubt. Its path starts with one bond already parted, for which no saddle was located.", "r²SCAN+rVV10": 1.35, "HSE06-D3(BJ)": 1.43, "rev-vdW-DF2": 1.47, "RPBE": 1.79, "ωB97M-V": 1.36}, {"member": "H₂O", "note": "Its own record lists a doubt.", "r²SCAN+rVV10": 1.39, "HSE06-D3(BJ)": 1.46, "rev-vdW-DF2": 1.49, "RPBE": 1.77, "ωB97M-V": 1.4}, {"member": "NH₃", "note": "Its own record lists a doubt.", "r²SCAN+rVV10": 1.26, "HSE06-D3(BJ)": 1.35, "rev-vdW-DF2": 1.37, "RPBE": 1.64, "ωB97M-V": 1.25}, {"member": "none", "note": "Only a later part of the step has a saddle."}], "agreement": {"margin": 0.03, "all methods but RPBE": {"on_each_member's_sign": {"agree": 3, "disagree": 0}, "on_each_pair's_order": {"agree": 2, "disagree": 0, "too_close_to_tell": 1}}, "all methods": {"on_each_member's_sign": {"agree": 3, "disagree": 0}, "on_each_pair's_order": {"agree": 2, "disagree": 0, "too_close_to_tell": 1}}, "HSE06-D3(BJ) against r²SCAN+rVV10": {"on_each_member's_sign": {"agree": 3, "disagree": 0}, "on_each_pair's_order": {"agree": 2, "disagree": 0, "too_close_to_tell": 1}, "mean_difference": 0.08, "mean_absolute_difference_as_percent_of_the_mean_size": 6.0, "mean_absolute_difference_in_changes_between_members_as_percent_of_their_mean_size": 15.4}, "rev-vdW-DF2 against r²SCAN+rVV10": {"on_each_member's_sign": {"agree": 3, "disagree": 0}, "on_each_pair's_order": {"agree": 2, "disagree": 0, "too_close_to_tell": 1}, "mean_difference": 0.11, "mean_absolute_difference_as_percent_of_the_mean_size": 8.3, "mean_absolute_difference_in_changes_between_members_as_percent_of_their_mean_size": 15.4}, "ωB97M-V against r²SCAN+rVV10": {"on_each_member's_sign": {"agree": 3, "disagree": 0}, "on_each_pair's_order": {"agree": 3, "disagree": 0}, "mean_difference": 0.00333, "mean_absolute_difference_as_percent_of_the_mean_size": 0.8, "mean_absolute_difference_in_changes_between_members_as_percent_of_their_mean_size": 15.4}, "RPBE against r²SCAN+rVV10": {"on_each_member's_sign": {"agree": 3, "disagree": 0}, "on_each_pair's_order": {"agree": 2, "disagree": 0, "too_close_to_tell": 1}, "mean_difference": 0.4, "mean_absolute_difference_as_percent_of_the_mean_size": 30.0, "mean_absolute_difference_in_changes_between_members_as_percent_of_their_mean_size": 46.2}}}, {"quantity": "the largest rise on the whole way from the reactants to the products, any desorption included, in eV", "methods_and_checks": ["Plane-wave PAW DFT on slabs in the DFT code, with no zero-point terms. A learned potential proposed the structures, r²SCAN+rVV10 converged them, and any other method is a single point on those. This sort of step hasn't been checked against measurements. Where 17 saddles from the same search were set against experiments, mostly for small molecules on silicon and metals, r²SCAN+rVV10's energy from the gas was off by 0.38 eV on average (70% of their mean size), and too low in 16. RPBE has no dispersion term, so can put a state that dispersion binds, as it does a large adsorbed molecule, far too high. The methods' agreement is therefore also counted without it."], "members": [{"member": "HF", "note": "Its own record lists a doubt. Its path starts with one bond already parted, for which no saddle was located.", "r²SCAN+rVV10": 1.35, "HSE06-D3(BJ)": 1.43, "rev-vdW-DF2": 1.47, "RPBE": 1.79, "ωB97M-V": 1.36}, {"member": "H₂O", "note": "Its own record lists a doubt.", "r²SCAN+rVV10": 1.39, "HSE06-D3(BJ)": 1.46, "rev-vdW-DF2": 1.49, "RPBE": 1.77, "ωB97M-V": 1.4}, {"member": "NH₃", "note": "Its own record lists a doubt.", "r²SCAN+rVV10": 1.26, "HSE06-D3(BJ)": 1.35, "rev-vdW-DF2": 1.37, "RPBE": 1.64, "ωB97M-V": 1.25}, {"member": "none", "note": "Only a later part of the step has a saddle."}], "agreement": {"margin": 0.03, "all methods but RPBE": {"on_each_member's_sign": {"agree": 3, "disagree": 0}, "on_each_pair's_order": {"agree": 2, "disagree": 0, "too_close_to_tell": 1}}, "all methods": {"on_each_member's_sign": {"agree": 3, "disagree": 0}, "on_each_pair's_order": {"agree": 2, "disagree": 0, "too_close_to_tell": 1}}, "HSE06-D3(BJ) against r²SCAN+rVV10": {"on_each_member's_sign": {"agree": 3, "disagree": 0}, "on_each_pair's_order": {"agree": 2, "disagree": 0, "too_close_to_tell": 1}, "mean_difference": 0.08, "mean_absolute_difference_as_percent_of_the_mean_size": 6.0, "mean_absolute_difference_in_changes_between_members_as_percent_of_their_mean_size": 15.4}, "rev-vdW-DF2 against r²SCAN+rVV10": {"on_each_member's_sign": {"agree": 3, "disagree": 0}, "on_each_pair's_order": {"agree": 2, "disagree": 0, "too_close_to_tell": 1}, "mean_difference": 0.11, "mean_absolute_difference_as_percent_of_the_mean_size": 8.3, "mean_absolute_difference_in_changes_between_members_as_percent_of_their_mean_size": 15.4}, "ωB97M-V against r²SCAN+rVV10": {"on_each_member's_sign": {"agree": 3, "disagree": 0}, "on_each_pair's_order": {"agree": 3, "disagree": 0}, "mean_difference": 0.00333, "mean_absolute_difference_as_percent_of_the_mean_size": 0.8, "mean_absolute_difference_in_changes_between_members_as_percent_of_their_mean_size": 15.4}, "RPBE against r²SCAN+rVV10": {"on_each_member's_sign": {"agree": 3, "disagree": 0}, "on_each_pair's_order": {"agree": 2, "disagree": 0, "too_close_to_tell": 1}, "mean_difference": 0.4, "mean_absolute_difference_as_percent_of_the_mean_size": 30.0, "mean_absolute_difference_in_changes_between_members_as_percent_of_their_mean_size": 46.2}}}, {"quantity": "the saddle's energy from the gas, in eV", "methods_and_checks": ["Plane-wave PAW DFT on slabs in the DFT code, with no zero-point terms. A learned potential proposed the structures, r²SCAN+rVV10 converged them, and any other method is a single point on those. This sort of step hasn't been checked against measurements. Where 17 saddles from the same search were set against experiments, mostly for small molecules on silicon and metals, r²SCAN+rVV10's energy from the gas was off by 0.38 eV on average (70% of their mean size), and too low in 16. RPBE has no dispersion term, so can put a state that dispersion binds, as it does a large adsorbed molecule, far too high. The methods' agreement is therefore also counted without it."], "members": [{"member": "HF", "note": "Its own record lists a doubt. Its path starts with one bond already parted, for which no saddle was located.", "r²SCAN+rVV10": -0.47, "HSE06-D3(BJ)": -0.27, "rev-vdW-DF2": -0.22, "RPBE": 0.7, "ωB97M-V": -0.21}, {"member": "H₂O", "note": "Its own record lists a doubt.", "r²SCAN+rVV10": -0.04, "HSE06-D3(BJ)": 0.16, "rev-vdW-DF2": 0.21, "RPBE": 1.15, "ωB97M-V": 0.18}, {"member": "NH₃", "note": "Its own record lists a doubt.", "r²SCAN+rVV10": -0.13, "HSE06-D3(BJ)": 0.01, "rev-vdW-DF2": 0.07, "RPBE": 1.01, "ωB97M-V": 0.06}, {"member": "none", "note": "Only a later part of the step has a saddle."}], "agreement": {"margin": 0.03, "all methods but RPBE": {"on_each_member's_sign": {"agree": 1, "disagree": 2}, "on_each_pair's_order": {"agree": 3, "disagree": 0}}, "all methods": {"on_each_member's_sign": {"agree": 0, "disagree": 3}, "on_each_pair's_order": {"agree": 3, "disagree": 0}}, "HSE06-D3(BJ) against r²SCAN+rVV10": {"on_each_member's_sign": {"agree": 1, "disagree": 1, "too_close_to_tell": 1}, "on_each_pair's_order": {"agree": 3, "disagree": 0}, "mean_difference": 0.18, "mean_absolute_difference_as_percent_of_the_mean_size": 84.4, "mean_absolute_difference_in_changes_between_members_as_percent_of_their_mean_size": 14.0}, "rev-vdW-DF2 against r²SCAN+rVV10": {"on_each_member's_sign": {"agree": 1, "disagree": 2}, "on_each_pair's_order": {"agree": 3, "disagree": 0}, "mean_difference": 0.233, "mean_absolute_difference_as_percent_of_the_mean_size": 109.4, "mean_absolute_difference_in_changes_between_members_as_percent_of_their_mean_size": 11.6}, "ωB97M-V against r²SCAN+rVV10": {"on_each_member's_sign": {"agree": 1, "disagree": 2}, "on_each_pair's_order": {"agree": 3, "disagree": 0}, "mean_difference": 0.223, "mean_absolute_difference_as_percent_of_the_mean_size": 104.7, "mean_absolute_difference_in_changes_between_members_as_percent_of_their_mean_size": 16.3}, "RPBE against r²SCAN+rVV10": {"on_each_member's_sign": {"agree": 0, "disagree": 3}, "on_each_pair's_order": {"agree": 3, "disagree": 0}, "mean_difference": 1.17, "mean_absolute_difference_as_percent_of_the_mean_size": 546.9, "mean_absolute_difference_in_changes_between_members_as_percent_of_their_mean_size": 11.6}}}, {"quantity": "the reaction energy, in eV", "methods_and_checks": ["Plane-wave PAW DFT on slabs in the DFT code, with no zero-point terms. A learned potential proposed the structures, r²SCAN+rVV10 converged them, and any other method is a single point on those. This sort of step hasn't been checked against measurements. Where 17 saddles from the same search were set against experiments, mostly for small molecules on silicon and metals, r²SCAN+rVV10's energy from the gas was off by 0.38 eV on average (70% of their mean size), and too low in 16. RPBE has no dispersion term, so can put a state that dispersion binds, as it does a large adsorbed molecule, far too high. The methods' agreement is therefore also counted without it. A relay comes back unchanged, so it can't change this energy. Any differences here only show which forms of the surface and the product each case's search found."], "members": [{"member": "HF", "note": "Its own record lists a doubt.", "r²SCAN+rVV10": -1.29, "HSE06-D3(BJ)": -1.15, "rev-vdW-DF2": -1.25, "RPBE": -1.54, "ωB97M-V": -1.24}, {"member": "H₂O", "note": "Its own record lists a doubt.", "r²SCAN+rVV10": -1.29, "HSE06-D3(BJ)": -1.15, "rev-vdW-DF2": -1.25, "RPBE": -1.54, "ωB97M-V": -1.24}, {"member": "NH₃", "note": "Its own record lists a doubt.", "r²SCAN+rVV10": -1.29, "HSE06-D3(BJ)": -1.15, "rev-vdW-DF2": -1.25, "RPBE": -1.54, "ωB97M-V": -1.24}, {"member": "none", "note": "Its own record lists a doubt.", "r²SCAN+rVV10": -1.29, "HSE06-D3(BJ)": -1.15, "rev-vdW-DF2": -1.25, "RPBE": -1.54, "ωB97M-V": -1.24}], "agreement": {"margin": 0.03, "all methods but RPBE": {"on_each_member's_sign": {"agree": 4, "disagree": 0}, "on_each_pair's_order": {"agree": 0, "disagree": 0, "too_close_to_tell": 6}}, "all methods": {"on_each_member's_sign": {"agree": 4, "disagree": 0}, "on_each_pair's_order": {"agree": 0, "disagree": 0, "too_close_to_tell": 6}}, "HSE06-D3(BJ) against r²SCAN+rVV10": {"on_each_member's_sign": {"agree": 4, "disagree": 0}, "on_each_pair's_order": {"agree": 0, "disagree": 0, "too_close_to_tell": 6}, "mean_difference": 0.14, "mean_absolute_difference_as_percent_of_the_mean_size": 10.9, "mean_absolute_difference_in_changes_between_members_as_percent_of_their_mean_size": null}, "rev-vdW-DF2 against r²SCAN+rVV10": {"on_each_member's_sign": {"agree": 4, "disagree": 0}, "on_each_pair's_order": {"agree": 0, "disagree": 0, "too_close_to_tell": 6}, "mean_difference": 0.04, "mean_absolute_difference_as_percent_of_the_mean_size": 3.1, "mean_absolute_difference_in_changes_between_members_as_percent_of_their_mean_size": null}, "ωB97M-V against r²SCAN+rVV10": {"on_each_member's_sign": {"agree": 4, "disagree": 0}, "on_each_pair's_order": {"agree": 0, "disagree": 0, "too_close_to_tell": 6}, "mean_difference": 0.05, "mean_absolute_difference_as_percent_of_the_mean_size": 3.9, "mean_absolute_difference_in_changes_between_members_as_percent_of_their_mean_size": null}, "RPBE against r²SCAN+rVV10": {"on_each_member's_sign": {"agree": 4, "disagree": 0}, "on_each_pair's_order": {"agree": 0, "disagree": 0, "too_close_to_tell": 6}, "mean_difference": -0.25, "mean_absolute_difference_as_percent_of_the_mean_size": 19.4, "mean_absolute_difference_in_changes_between_members_as_percent_of_their_mean_size": null}}}, {"quantity": "the adsorption energy, in eV", "methods_and_checks": ["Plane-wave PAW DFT on slabs in the DFT code, with no zero-point terms. A learned potential proposed the structures, r²SCAN+rVV10 converged them, and any other method is a single point on those. This sort of step hasn't been checked against measurements. Where 17 saddles from the same search were set against experiments, mostly for small molecules on silicon and metals, r²SCAN+rVV10's energy from the gas was off by 0.38 eV on average (70% of their mean size), and too low in 16. RPBE has no dispersion term, so can put a state that dispersion binds, as it does a large adsorbed molecule, far too high. The methods' agreement is therefore also counted without it."], "members": [{"member": "H₂O", "note": "Its own record lists a doubt.", "HSE06-D3(BJ)": -0.96, "rev-vdW-DF2": -0.95, "RPBE": -0.46, "ωB97M-V": -0.92}, {"member": "NH₃", "note": "Its own record lists a doubt.", "HSE06-D3(BJ)": -1.05, "rev-vdW-DF2": -1.04, "RPBE": -0.54, "ωB97M-V": -0.99}, {"member": "none", "note": "Its own record lists a doubt. Its path starts with one bond already parted, for which no saddle was located.", "r²SCAN+rVV10": -0.53, "HSE06-D3(BJ)": -0.45, "rev-vdW-DF2": -0.45, "RPBE": -0.16, "ωB97M-V": -0.36}]}]}